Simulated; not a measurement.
{"formula": "PdAg2Au4", "space_group": "Cmmm", "property": "Mössbauer parameters", "of": {"nucleus": "197Au"}, "method": {"name": "r²SCAN", "program": "dft", "known_error": "Those of linear gold(I) were 11 to 38% too small, and those of square-planar gold(III) up to 1.9 mm/s off, most of all where the measured one is near zero."}, "notes": ["Spin–orbit coupling is left out, which can move the gradients at and beside Au. In our tests it moved some heavy elements' by next to nothing, and Bi's in Bi₂Se₃ by over half.", "Where the asymmetry is near 1, the signs and Vzz's axis say little."], "caution": "Some of these results are doubtful; see the notes after them.", "structure": {"cell": {"a": 2.884, "b": 29.534, "c": 2.85}, "sites": [["Pd", "2a", 0, 0, 0], ["Ag", "4j", 0, 0.2906, 0.5], ["Au", "4i", 0, 0.1387, 0], ["Au", "4j", 0, 0.4334, 0.5]], "relaxed_in": "r²SCAN", "starting_structure": "a calculated one from the Alexandria database"}, "values": {"sites": {"Au1": {"isomer_shift_mm_per_s": null, "quadrupole_splitting_mm_per_s": 0.32, "Vzz_1e21_V_per_m2": 2.78, "asymmetry": 0.75, "Vzz_axis": "along b"}, "Au2": {"isomer_shift_mm_per_s": null, "quadrupole_splitting_mm_per_s": -0.08, "Vzz_1e21_V_per_m2": -0.64, "asymmetry": 0.95, "Vzz_axis": "along c (towards a neighbouring Au)"}}}, "ground_state": {"method": "r²SCAN", "program": "dft", "energy_above_hull_meV_per_atom": 68, "magnetic_order": "none"}, "notes_on_the_results": {"notes": ["The parameters are for atoms at rest. Velocities are for the γ ray of 77.3 keV. The splitting has the sign of eQVzz, for the ground level's tabulated quadrupole moment Q of +547 mb (Stone, IAEA, INDC(NDS)-0833, 2021). A site's number counts its element's sites in the structure's order.", "At Au1 the isomer shift comes out as −0.04 mm/s.", "At Au2 the isomer shift comes out as −0.16 mm/s.", "At Au2, a coarser mesh of k-points changes the quadrupole splitting by 0.01 mm/s.", "By Löwdin's projections in the DFT code, Au1's d orbitals hold 9.78 electrons, and dxy + dx²−y² − (dxz + dyz)/2 − dz² is −0.01, with z along the axis of Vzz; Au2's d orbitals hold 9.76 electrons, and dxy + dx²−y² − (dxz + dyz)/2 − dz² is +0.01, with z along the axis of Vzz. These counts move charge from anions to cations, so they compare only between sites with like neighbours, and to about 0.03 electron. A positive imbalance makes Vzz more positive, but uneven p orbitals, which aren't counted, often outweigh it.", "The isomer shift is against a source in Pt, from the density at the nucleus by a straight line that is fitted to the measured shifts of 12 sites. It misses those by nearly a fifth of their range, so the shift isn't given as a value."]}, "run_times": {"this_property": ["r²SCAN single point with electric field gradients (7 atoms, 3,200 k-points): 1.9 min on 4 vCPUs (Intel Xeon).", "r²SCAN single point with electric field gradients on a coarser k-mesh as a check (7 atoms, 1,728 k-points): 1.9 min on 4 vCPUs (Intel Xeon).", "r²SCAN single point (7 atoms, 720 k-points): 41 s on 4 vCPUs (AMD EPYC).", "Together these used 18 vCPU-minutes."]}}